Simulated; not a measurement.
{"formula": "La3UZr2N6", "space_group": "C2/m", "property": "magnetic ground state among collinear orders", "method": {"name": "r²SCAN", "program": "dft", "known_error": "On compounds of Ce, Yb and the actinides in our tests, it told rightly whether a magnet has a net moment or is an antiferromagnet in 29 of 41, and gave moments to 30 of 43 that have no magnetic order. Its competing phases and elements may have used any of our builds. Put on one zero, their energies agreed within 0.13 meV per atom in nine of ten, but about one magnetic run in fifty ended in another state."}, "notes": ["The moments are spins alone, and a site's is that within a sphere whose radius is about 0.4 of its atom's shortest bond.", "The values with spin–orbit coupling rest on a further run, with no atom moved and the spins started along c. All the others leave it out. A small change in an actinide's spin doesn't show that the coupling matters little.", "A partly filled 5f shell has several states in r²SCAN, and a calculation can end in one that is up to 0.1 eV per atom above the lowest, with another gap and another ranking of the magnetic orders. In our tests, r²SCAN's volumes for metals with moments on uranium ran from 4% too small to 7% too large. In our tests against measurement, r²SCAN bound U₂N₃ too strongly, by 0.12 to 0.15 eV per atom, though it had UN's formation energy right.", "The moments on uranium are the spins alone, without the orbital moment, which opposes the spin and is usually as large or larger. The real moments on uranium, and their order, may be quite different, and in many such metals they vanish.", "DFT can miss strong correlation in the 5f bands of uranium, so the real states at the Fermi level may be quite different.", "r²SCAN can give a metal moments that are too large, or that the real one lacks, and can choose the wrong order."], "caution": "Some of these results are doubtful; see the notes after them.", "structure": {"cell": {"a": 5.934, "b": 10.279, "c": 6.25, "beta": 108.35}, "sites": [["La", "2a", 0, 0, 0], ["La", "4g", 0, 0.3306, 0], ["U", "2d", 0, 0.5, 0.5], ["Zr", "4h", 0, 0.1664, 0.5], ["N", "4i", 0.2351, 0, 0.6986], ["N", "8j", 0.232, 0.3342, 0.6996]], "relaxed_in": "r²SCAN", "starting_structure": "a calculated one from the Alexandria database"}, "values": {"magnetic_order": "antiferromagnetic", "kind_of_order_is_decided_in_this_method": true, "net_moment_μB_per_formula_unit": 0.0, "site_moments_μB": {"U": [0.75, -0.75]}, "with_spin_orbit": {"sizes_of_spin_moments_μB": {"U": 0.58}}, "without_it_on_the_same_k_points": {"sizes_of_spin_moments_μB": {"U": 0.75}}, "list_of_orders": [{"order": "the ground state's order (spins opposed in 2/3 of the U–U pairs at 5.93 Å, all at 6.25 Å and none at 7.13 Å)", "energy_meV_per_magnetic_atom": -15.3}, {"order": "spins opposed in 2/3 of the U–U pairs at 5.93 Å, none at 6.25 Å and all at 7.13 Å", "energy_meV_per_magnetic_atom": -12.9}, {"order": "spins opposed in 2/3 of the U–U pairs at 5.93 Å, none at 6.25 Å and none at 7.13 Å", "energy_meV_per_magnetic_atom": -12.8}, {"order": "spins opposed in 2/3 of the U–U pairs at 5.93 Å, all at 6.25 Å and all at 7.13 Å", "energy_meV_per_magnetic_atom": -9.8}, {"order": "parallel spins", "energy_meV_per_magnetic_atom": 0}]}, "ground_state": {"method": "r²SCAN", "program": "dft", "energy_above_hull_meV_per_atom": 0}, "notes_on_the_results": {"notes": ["By their coarse meshes of k-points, the list's energies can be several meV off.", "Spins are opposed in 2/3 of the U–U pairs at 5.93 Å and in all at 6.25 Å. The spins form alternating (1 1 −1) layers, 4.4 Å apart.", "This is the lowest state found from seven collinear starts. The list's distances and energies, per U, are from rougher runs with fewer k-points, on the structure relaxed from parallel spins. With the two compared states relaxed and with the full k-points, this state lies 15.0 meV per U below parallel spins. The list leaves out further states, from −0.3 up."]}}